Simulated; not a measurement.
{"formula": "CeNiAsH2", "space_group": "P6_3/mmc", "property": "magnetic ground state among collinear orders", "method": {"name": "r²SCAN", "program": "dft", "known_error": "On compounds of Ce, Yb and the actinides in our tests, it told rightly whether a magnet has a net moment or is an antiferromagnet in 29 of 41, and gave moments to 30 of 43 that have no magnetic order. Its competing phases and elements may have used any of our builds. Put on one zero, their energies agreed within 0.13 meV per atom in nine of ten, but about one magnetic run in fifty ended in another state."}, "notes": ["The moments are spins alone, and a site's is that within a sphere whose radius is about 0.4 of its atom's shortest bond.", "r²SCAN leaves the 4f electron of trivalent Ce at the Fermi level, which can make an insulator a metal. A partly filled 4f shell has several states in r²SCAN, and a calculation can end in one that is up to 0.1 eV per atom above the lowest.", "r²SCAN can give a metal moments that are too large, or that the real one lacks, and can choose the wrong order.", "The moment on Ce is the spin alone, without the orbital moment, which opposes the spin and is usually larger."], "caution": "Some of these results are doubtful; see the notes after them.", "structure": {"cell": {"a": 4.135, "c": 8.497}, "sites": [["Ce", "2a", 0, 0, 0], ["Ni", "2c", "1/3", "2/3", 0.25], ["As", "2d", "1/3", "2/3", 0.75], ["H", "4f", "1/3", "2/3", 0.0657]], "relaxed_in": "r²SCAN", "starting_structure": "a calculated one, made by putting other elements into a structure from the Materials Project or the Crystallography Open Database and relaxing it with the learned potential PET-OMat"}, "values": {"magnetic_order": "antiferromagnetic", "kind_of_order_is_decided_in_this_method": false, "net_moment_μB_per_formula_unit": 0.0, "site_moments_μB": {"Ce": [0.86, -0.86], "Ni": [0.09, -0.09]}, "list_of_orders": [{"order": "the ground state's order (spins opposed in 2/3 of the Ce–Ce pairs at 4.11 Å and none at 4.24 Å)", "energy_meV_per_magnetic_atom": -114}, {"order": "spins opposed in 2/3 of the Ce–Ce pairs at 4.11 Å and all at 4.24 Å", "energy_meV_per_magnetic_atom": -110}, {"order": "parallel spins (0.2 μB on Ni) with another filling of the orbitals", "energy_meV_per_magnetic_atom": -57}, {"order": "parallel spins", "energy_meV_per_magnetic_atom": -23}, {"order": "parallel spins (0.2 μB on Ni)", "energy_meV_per_magnetic_atom": 0}]}, "ground_state": {"method": "r²SCAN", "program": "dft", "energy_above_hull_meV_per_atom": 0}, "notes_on_the_results": {"notes": ["By their coarse meshes of k-points, the list's energies can be several meV off.", "The magnetic order is undecided, since the states that were compared may fill their orbitals differently. The values are for the one that ends lowest. Spins are opposed in 2/3 of the Ce–Ce pairs at 4.13 Å and in none at 4.25 Å. The spins form alternating (100) layers, 3.6 Å apart.", "This is the lowest state found from nine collinear starts. The list's distances and energies, per Ce, are from rougher runs with fewer k-points, on the structure relaxed from parallel spins. With the full k-points, and relaxed only where that promised a gain, this state lies 66 meV per Ce below parallel spins. The list leaves out further states, from −84 up.", "In our runs on such 4f spins, the parallel order and the best opposed one mostly lie within a few meV, so a difference this large probably comes from another filling of the 4f orbitals. So the order is in doubt.", "In its magnetic order, a distortion shifts atoms by up to 0.02 Å, which is averaged out in the structure that is given."]}}